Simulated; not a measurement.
{"formula": "Ba2PdCrO6", "space_group": "P-3m1", "property": "infrared spectrum", "method": {"name": "r²SCAN+U (U = 1 eV on Cr), from the harmonic vibrations at Γ and the Born charges, with those charges from Berry phases, and with the electronic permittivity in HSE06", "program": "dft", "known_error": "In our tests of r²SCAN on 200 measured infrared and Raman lines of 41 crystals, half of the frequencies were within 1.6% and nine in ten within 7%, soft ones worst, but no intensity was compared with a measurement; none of those tests was on a magnet or was in r²SCAN+U."}, "notes": ["By symmetry, the optical modes are 3A1g + 4Eg, seen in Raman spectra alone; 4A2u + 5Eu, seen in infrared spectra alone; and A1u + A2g, seen in neither.", "Only a few kinds of bond are examined in naming a mode's motion, so it may also stretch others.", "The lines are at their harmonic, transverse frequencies, and a negative one is imaginary. Stability away from Γ wasn't calculated. Intensities are areas, averaged over directions and for a mole of the formula as it's written. A relative one has the largest as 100, and is null where symmetry forbids the line. Brackets give the direction of the field that is absorbed. Only the main shares of the kinetic energy are given.", "The remaining notes are on the crystal's structure and ground state.", "r²SCAN can choose the wrong magnetic order, or give one to a crystal that really has none."], "caution": "Some of these results are doubtful; see the notes after them.", "structure": {"cell": {"a": 5.739, "c": 4.968}, "sites": [["Ba", "2d", "1/3", "2/3", 0.2452], ["Pd", "1a", 0, 0, 0], ["Cr", "1b", 0, 0, 0.5], ["O", "6i", 0.1531, 0.8469, 0.7377]], "relaxed_in": "r²SCAN", "starting_structure": "a calculated one from the Alexandria database"}, "values": {"infrared_active_lines": 9, "strongest_line_cm-1": null, "as_calculated_for_the_unstable_structure": {"strongest_line_cm-1": 220, "its_intensity_km_per_mol": 2678, "total_intensity_km_per_mol": 7950, "highest_polar_longitudinal_frequency_cm-1": 666, "lines": [{"frequency_cm-1": -28, "symmetry": "A2u (∥ c)", "relative_intensity": 12, "raman_active": false, "kinetic_energy": "Ba 48%, Pd 22%, O 22%"}, {"frequency_cm-1": 64, "symmetry": "A1g", "relative_intensity": null, "raman_active": true, "kinetic_energy": "Ba 100%"}, {"frequency_cm-1": 109, "symmetry": "Eg", "relative_intensity": null, "raman_active": true, "kinetic_energy": "Ba 100%"}, {"frequency_cm-1": 120, "symmetry": "Eu (⊥ c)", "relative_intensity": 24, "raman_active": false, "kinetic_energy": "Ba 47%, Pd 30%, O 19%"}, {"frequency_cm-1": 131, "symmetry": "A2g", "relative_intensity": null, "raman_active": false, "kinetic_energy": "O 100%"}, {"frequency_cm-1": 220, "symmetry": "A2u (∥ c)", "relative_intensity": 100, "raman_active": false, "kinetic_energy": "Cr 68%, O 19%"}, {"frequency_cm-1": 221, "symmetry": "Eu (⊥ c)", "relative_intensity": 0, "raman_active": false, "kinetic_energy": "Cr 53%, Pd 30%, O 17%"}, {"frequency_cm-1": 294, "symmetry": "Eg", "relative_intensity": null, "raman_active": true, "kinetic_energy": "O 100%"}, {"frequency_cm-1": 301, "symmetry": "A1u", "relative_intensity": null, "raman_active": false, "kinetic_energy": "O 100%"}, {"frequency_cm-1": 357, "symmetry": "Eu (⊥ c)", "relative_intensity": 9, "raman_active": false, "kinetic_energy": "O 79%, Cr 20%"}, {"frequency_cm-1": 385, "symmetry": "Eg", "relative_intensity": null, "raman_active": true, "kinetic_energy": "O 100%"}, {"frequency_cm-1": 391, "symmetry": "A2u (∥ c)", "relative_intensity": 94, "raman_active": false, "kinetic_energy": "O 63%, Pd 32%", "motion": "stretches Cr–O"}, {"frequency_cm-1": 395, "symmetry": "Eu (⊥ c)", "relative_intensity": 0, "raman_active": false, "kinetic_energy": "O 96%"}, {"frequency_cm-1": 511, "symmetry": "A1g", "relative_intensity": null, "raman_active": true, "kinetic_energy": "O 100%"}, {"frequency_cm-1": 544, "symmetry": "Eg", "relative_intensity": null, "raman_active": true, "kinetic_energy": "O 100%", "motion": "stretches Pd–O"}, {"frequency_cm-1": 603, "symmetry": "Eu (⊥ c)", "relative_intensity": 58, "raman_active": false, "kinetic_energy": "O 72%, Pd 17%", "motion": "stretches Pd–O"}, {"frequency_cm-1": 629, "symmetry": "A2u (∥ c)", "relative_intensity": 0, "raman_active": false, "kinetic_energy": "O 78%", "motion": "stretches Pd–O and Cr–O"}, {"frequency_cm-1": 634, "symmetry": "A1g", "relative_intensity": null, "raman_active": true, "kinetic_energy": "O 100%", "motion": "stretches Pd–O and Cr–O"}]}}, "ground_state": {"method": "r²SCAN", "program": "dft", "energy_above_hull_meV_per_atom": 160, "magnetic_order": "ferromagnetic", "kind_of_order_is_decided_in_this_method": false}, "notes_on_the_results": {"notes": ["In r²SCAN the gap is under 0.3 eV, so the crystal was relaxed again in r²SCAN+U, with a U of 1 eV on Cr. These results are for that crystal, and the structure that is given is the one from which it began. The new cell is 0.1% larger, and its gap on the k-mesh is 0.38 eV. In our tests HSE06's electronic permittivity was 5% below the measured one in MnO, and 7 to 25% below PBEsol+U's in four oxides.", "The second strongest line, at 391 cm⁻¹, is 94% as strong as the strongest, so a small error could make them change places. No line or strength counts as a value, since the structure is unstable.", "The Born charges, as means over directions and each element's atoms, are 3.00 for Ba, 1.01 for Pd, 5.09 for Cr and −2.02 for O. A line's dipole needn't follow from the mean Born charges, since their principal values run from 2.08 to 11.12 for Cr and from −2.93 to −1.18 for O.", "An imaginary frequency means that in r²SCAN+U the crystal would distort along that vibration. Moving the atoms along the vibration at 28i cm⁻¹ would lower the space group to P3m1.", "The remaining notes are on the crystal's structure and ground state.", "The magnetic order is undecided, since the lowest states are too close to rank with confidence.", "The gap depends on the order: in r²SCAN and on the same k-points, another state, with opposed spins and no net moment, has a gap that is 0.11 eV wider.", "Without a U, the gap in r²SCAN of a compound with moments on an open d shell can be several times too narrow."]}, "run_times": {"this_property": ["r²SCAN+U single point, 11 runs (10 atoms, spin-polarised): from 8 s (80 k-points) to 32 s (384 k-points) on 4 vCPUs (Intel Xeon), summing to 3.8 min.", "r²SCAN+U search for the lowest filling of the orbitals, 2 runs (10 atoms, 18 k-points, spin-polarised, light settings): 10 to 41 s each on 4 vCPUs (Intel Xeon).", "r²SCAN+U relaxation (10 atoms, 150 k-points, spin-polarised, 5 steps): 13 s on 16 vCPUs (Intel Xeon).", "r²SCAN+U single point with band energies, 2 runs (10 atoms, 384 k-points, spin-polarised): 12 s (bands at 33 k-points) and 19 s (bands at 115 k-points) on 16 vCPUs (Intel Xeon).", "r²SCAN+U finite-difference Γ-point phonons with their ground state, 2 runs (10 atoms, spin-polarised): 4.0 min (384 k-points) and 14 min (1,296 k-points) on 16 vCPUs (Intel Xeon).", "r²SCAN+U single point with Berry-phase polarisation (10 atoms, 392 k-points, spin-polarised): 21 s on 4 vCPUs (Intel Xeon).", "r²SCAN+U single point with Berry-phase polarisation, 8 runs (10 atoms, 392 k-points, spin-polarised): 28 to 58 s each on 16 vCPUs (Intel Xeon), summing to 5.2 min.", "HSE06 single point (10 atoms, 80 k-points, spin-polarised): 65 s on 16 vCPUs (Intel Xeon).", "HSE06 DFPT permittivity and Born charges with their ground state (10 atoms, 80 k-points, further k-points of its own for the field's response, spin-polarised): 2.8 min on 32 vCPUs (Intel Xeon).", "Together these used 8.5 vCPU-hours."]}}